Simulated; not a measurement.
{"material": "amorphous Ti₀.₆Hf₀.₄O₂ on GaN", "family": "amorphous insulators on GaN and silicon carbide", "design": {"channel": "GaN", "host": "Ti", "guest": "Hf", "share": 0.4, "nitrogen": 0}, "what": "one periodic stack of amorphous Ti₀.₆Hf₀.₄O₂ and GaN(0001), with two interfaces", "formula": "Ga120Hf14Ti21H18N120O79", "method": "Quenched from the melt with the learned potential PET-MAD, and partly relaxed in r²SCAN with the channel's inner planes held. The barriers use this stack's line-up, HSE06 edges for the channel, and dielectric-dependent PBE0 edges for the vibrating glass. The channel is two mirrored halves, whose backs are capped with hydrogen and face each other across a gap.", "check_against_measurements": {"summary": "Barriers for holes were compared with 18 photoemission values from three groups, mostly of simple oxides on GaN. A change of insulator within one group's values was 0.63 eV off, against 1.03 eV for predicting no change, but among the metal oxides alone it was hardly better than predicting no change. Barriers for electrons failed the same check (1.6 eV off, no better than no change), and oxynitrides, the interface's own dipole and the other properties are unchecked.", "properties": {"barrier for holes": {"bar": "missed, with an error in a change of 0.63 eV, where 0.5 was allowed and predicting no change gives 1.03", "least_change_taken_as_resolved": "0.65 eV"}}, "failed": {"barrier for electrons": "an error in a change of 1.63 eV, against a bar of 0.50 and 1.60 for predicting no change"}}, "known_limit": "Against 12 measured cases on GaN and SiC, ten of this method's conduction edges were within about 0.8 eV, as often high as low. MgO's was about 3 eV too low, and that of an oxide of Al and Ti 1.5 eV too high. So a change in the barrier for electrons between insulators was no better than predicting none.", "caveats": ["By our own rule, a cell is partly crystallised if its cations' strongest Bragg peak is over half a perfect crystal's. Glassy ones have 0.15 to 0.4 of it, and some lie between.", "The hybrid's gaps of these glasses can miss those of real films by about 2 eV either way. Silica's is 9.9 eV against a measured 8.9 (Afanas'ev and Stesmans, 2000), and MgO's barriers on GaN are 2.3 eV for holes and 0.1 for electrons, against a measured 1.2 and 2.8 (Supardan and colleagues, 2019)."], "against_photoemission": "This very pair wasn't compared. In the check's TiO₂ on GaN, the insulator's conduction edge over the channel's valence edge is 0.53 eV above one group's measured value, and the barrier for holes is 0.34 eV above one group's measured value. This design may miss by another amount.", "quench_ps": 13.8, "partly_crystallised": false, "strongest_bragg_peak_of_the_cations": 0.388, "barriers_ev": {"electrons": 0.903, "holes": 0.856}, "r2scan_gap_at_one_k_point_ev": 2.35, "largest_force_left_ev_angstrom": 0.104, "structure_from_learned_potential": {"lattice_angstrom": [[9.567, 5.524, 0.0], [-9.567, 5.524, 0.0], [0.0, 0.0, 45.755]], "sites_fractional": [["Ga", 0.9987, 0.5024, 0.6133], ["Ga", 0.1672, 0.8403, 0.6134], ["Ga", 0.9979, 0.0045, 0.6135], ["Ga", 0.1634, 0.3373, 0.6131], ["Ga", 0.3354, 0.6728, 0.6109], ["Ga", 0.3293, 0.1707, 0.6128], ["Ga", 0.4971, 0.5003, 0.6124], ["Ga", 0.665, 0.8365, 0.6128], ["Ga", 0.4962, 0.0028, 0.6138], ["Ga", 0.6647, 0.3334, 0.6137], ["Ga", 0.83, 0.6655, 0.6125], ["Ga", 0.8278, 0.1678, 0.6133], ["N", 0.1665, 0.6722, 0.5994], ["N", 0.3305, 0.0049, 0.599], ["N", 0.1621, 0.1707, 0.5988], ["N", 0.332, 0.5032, 0.5987], ["N", 0.5003, 0.8387, 0.5986], ["N", 0.4972, 0.334, 0.5989], ["N", 0.6642, 0.668, 0.5993], ["N", 0.8318, 0.0016, 0.5989], ["N", 0.6618, 0.1668, 0.5992], ["N", 0.8326, 0.4999, 0.5987], ["N", 0.9975, 0.8362, 0.5999], ["N", 0.9965, 0.3353, 0.5995], ["Ga", 0.1663, 0.6675, 0.5565], ["Ga", 0.3331, 0.0006, 0.5565], ["Ga", 0.166, 0.1671, 0.5564], ["Ga", 0.3332, 0.5, 0.5562], ["Ga", 0.5005, 0.8346, 0.5562], ["Ga", 0.4998, 0.3331, 0.5565], ["Ga", 0.6664, 0.6669, 0.5565], ["Ga", 0.8335, 0.0003, 0.5566], ["Ga", 0.6659, 0.1666, 0.5568], ["Ga", 0.8332, 0.4995, 0.5565], ["Ga", 0.9999, 0.8339, 0.5569], ["Ga", 0.9995, 0.3335, 0.5567], ["N", 0.0, 0.5, 0.5425], ["N", 0.1667, 0.8333, 0.5425], ["N", 0.0, 0.0, 0.5425], ["N", 0.1667, 0.3333, 0.5425], ["N", 0.3333, 0.6667, 0.5425], ["N", 0.3333, 0.1667, 0.5425], ["N", 0.5, 0.5, 0.5425], ["N", 0.6667, 0.8333, 0.5425], ["N", 0.5, 0.0, 0.5425], ["N", 0.6667, 0.3333, 0.5425], ["N", 0.8333, 0.6667, 0.5425], ["N", 0.8333, 0.1667, 0.5425], ["Ga", 0.0, 0.5, 0.4997], ["Ga", 0.1667, 0.8333, 0.4997], ["Ga", 0.0, 0.0, 0.4997], ["Ga", 0.1667, 0.3333, 0.4997], ["Ga", 0.3333, 0.6667, 0.4997], ["Ga", 0.3333, 0.1667, 0.4997], ["Ga", 0.5, 0.5, 0.4997], ["Ga", 0.6667, 0.8333, 0.4997], ["Ga", 0.5, 0.0, 0.4997], ["Ga", 0.6667, 0.3333, 0.4997], ["Ga", 0.8333, 0.6667, 0.4997], ["Ga", 0.8333, 0.1667, 0.4997], ["N", 0.1667, 0.6667, 0.4857], ["N", 0.3333, 1.0, 0.4857], ["N", 0.1667, 0.1667, 0.4857], ["N", 0.3333, 0.5, 0.4857], ["N", 0.5, 0.8333, 0.4857], ["N", 0.5, 0.3333, 0.4857], ["N", 0.6667, 0.6667, 0.4857], ["N", 0.8333, 1.0, 0.4857], ["N", 0.6667, 0.1667, 0.4857], ["N", 0.8333, 0.5, 0.4857], ["N", 0.0, 0.8333, 0.4857], ["N", 1.0, 0.3333, 0.4857], ["Ga", 0.1667, 0.6667, 0.4429], ["Ga", 0.3333, 1.0, 0.4429], ["Ga", 0.1667, 0.1667, 0.4429], ["Ga", 0.3333, 0.5, 0.4429], ["Ga", 0.5, 0.8333, 0.4429], ["Ga", 0.5, 0.3333, 0.4429], ["Ga", 0.6667, 0.6667, 0.4429], ["Ga", 0.8333, 1.0, 0.4429], ["Ga", 0.6667, 0.1667, 0.4429], ["Ga", 0.8333, 0.5, 0.4429], ["Ga", 0.0, 0.8333, 0.4429], ["Ga", 1.0, 0.3333, 0.4429], ["N", 0.0, 0.5, 0.4289], ["N", 0.1667, 0.8333, 0.4289], ["N", 0.0, 0.0, 0.4289], ["N", 0.1667, 0.3333, 0.4289], ["N", 0.3333, 0.6667, 0.4289], ["N", 0.3333, 0.1667, 0.4289], ["N", 0.5, 0.5, 0.4289], ["N", 0.6667, 0.8333, 0.4289], ["N", 0.5, 0.0, 0.4289], ["N", 0.6667, 0.3333, 0.4289], ["N", 0.8333, 0.6667, 0.4289], ["N", 0.8333, 0.1667, 0.4289], ["Ga", 0.0, 0.5, 0.3862], ["Ga", 0.1667, 0.8333, 0.3862], ["Ga", 0.0, 0.0, 0.3862], ["Ga", 0.1667, 0.3333, 0.3862], ["Ga", 0.3333, 0.6667, 0.3862], ["Ga", 0.3333, 0.1667, 0.3862], ["Ga", 0.5, 0.5, 0.3862], ["Ga", 0.6667, 0.8333, 0.3862], ["Ga", 0.5, 0.0, 0.3862], ["Ga", 0.6667, 0.3333, 0.3862], ["Ga", 0.8333, 0.6667, 0.3862], ["Ga", 0.8333, 0.1667, 0.3862], ["N", 0.1667, 0.6667, 0.3722], ["N", 0.3333, 1.0, 0.3722], ["N", 0.1667, 0.1667, 0.3722], ["N", 0.3333, 0.5, 0.3722], ["N", 0.5, 0.8333, 0.3722], ["N", 0.5, 0.3333, 0.3722], ["N", 0.6667, 0.6667, 0.3722], ["N", 0.8333, 1.0, 0.3722], ["N", 0.6667, 0.1667, 0.3722], ["N", 0.8333, 0.5, 0.3722], ["N", 0.0, 0.8333, 0.3722], ["N", 1.0, 0.3333, 0.3722], ["H", 0.3333, 1.0, 0.3499], ["H", 0.1667, 0.1667, 0.3499], ["H", 0.3333, 0.5, 0.3499], ["H", 0.5, 0.8333, 0.3499], ["H", 0.6667, 0.6667, 0.3499], ["H", 0.6667, 0.1667, 0.3499], ["H", 0.8333, 0.5, 0.3499], ["H", 0.0, 0.8333, 0.3499], ["H", 1.0, 0.3333, 0.3499], ["Ga", 0.9963, 0.4978, 0.0027], ["Ga", 0.1628, 0.8289, 0.0003], ["Ga", 0.9976, 0.0025, 0.9986], ["Ga", 0.1673, 0.3328, 0.0008], ["Ga", 0.3287, 0.6657, 0.0002], ["Ga", 0.3307, 0.163, 0.002], ["Ga", 0.495, 0.5023, 0.0005], ["Ga", 0.6677, 0.8362, 0.9997], ["Ga", 0.4969, 0.0001, 0.0003], ["Ga", 0.6642, 0.3386, 0.9978], ["Ga", 0.8324, 0.6688, 0.0018], ["Ga", 0.8314, 0.1688, 0.0001], ["N", 0.1647, 0.666, 0.0148], ["N", 0.3297, 0.9952, 0.0149], ["N", 0.1642, 0.1651, 0.0145], ["N", 0.3304, 0.502, 0.0146], ["N", 0.4977, 0.8326, 0.0135], ["N", 0.4956, 0.3341, 0.0137], ["N", 0.6629, 0.6685, 0.0146], ["N", 0.8322, 0.0017, 0.0141], ["N", 0.663, 0.1703, 0.0127], ["N", 0.8305, 0.4999, 0.0147], ["N", 0.0007, 0.8373, 0.0134], ["N", 0.0001, 0.3319, 0.0144], ["Ga", 0.1671, 0.6671, 0.0572], ["Ga", 0.3329, 0.999, 0.0571], ["Ga", 0.1659, 0.1661, 0.0568], ["Ga", 0.3332, 0.5004, 0.057], ["Ga", 0.5, 0.8331, 0.0564], ["Ga", 0.5, 0.3337, 0.0565], ["Ga", 0.6659, 0.6672, 0.0569], ["Ga", 0.8335, 0.0001, 0.0565], ["Ga", 0.6662, 0.1677, 0.0561], ["Ga", 0.8323, 0.4995, 0.057], ["Ga", 0.0007, 0.8347, 0.0565], ["Ga", 0.0002, 0.3326, 0.057], ["N", 0.0, 0.5, 0.0708], ["N", 0.1667, 0.8333, 0.0708], ["N", 0.0, 0.0, 0.0708], ["N", 0.1667, 0.3333, 0.0708], ["N", 0.3333, 0.6667, 0.0708], ["N", 0.3333, 0.1667, 0.0708], ["N", 0.5, 0.5, 0.0708], ["N", 0.6667, 0.8333, 0.0708], ["N", 0.5, 0.0, 0.0708], ["N", 0.6667, 0.3333, 0.0708], ["N", 0.8333, 0.6667, 0.0708], ["N", 0.8333, 0.1667, 0.0708], ["Ga", 0.0, 0.5, 0.1135], ["Ga", 0.1667, 0.8333, 0.1135], ["Ga", 0.0, 0.0, 0.1135], ["Ga", 0.1667, 0.3333, 0.1135], ["Ga", 0.3333, 0.6667, 0.1135], ["Ga", 0.3333, 0.1667, 0.1135], ["Ga", 0.5, 0.5, 0.1135], ["Ga", 0.6667, 0.8333, 0.1135], ["Ga", 0.5, 0.0, 0.1135], ["Ga", 0.6667, 0.3333, 0.1135], ["Ga", 0.8333, 0.6667, 0.1135], ["Ga", 0.8333, 0.1667, 0.1135], ["N", 0.1667, 0.6667, 0.1275], ["N", 0.3333, 1.0, 0.1275], ["N", 0.1667, 0.1667, 0.1275], ["N", 0.3333, 0.5, 0.1275], ["N", 0.5, 0.8333, 0.1275], ["N", 0.5, 0.3333, 0.1275], ["N", 0.6667, 0.6667, 0.1275], ["N", 0.8333, 1.0, 0.1275], ["N", 0.6667, 0.1667, 0.1275], ["N", 0.8333, 0.5, 0.1275], ["N", 0.0, 0.8333, 0.1275], ["N", 1.0, 0.3333, 0.1275], ["Ga", 0.1667, 0.6667, 0.1703], ["Ga", 0.3333, 1.0, 0.1703], ["Ga", 0.1667, 0.1667, 0.1703], ["Ga", 0.3333, 0.5, 0.1703], ["Ga", 0.5, 0.8333, 0.1703], ["Ga", 0.5, 0.3333, 0.1703], ["Ga", 0.6667, 0.6667, 0.1703], ["Ga", 0.8333, 1.0, 0.1703], ["Ga", 0.6667, 0.1667, 0.1703], ["Ga", 0.8333, 0.5, 0.1703], ["Ga", 0.0, 0.8333, 0.1703], ["Ga", 1.0, 0.3333, 0.1703], ["N", 0.0, 0.5, 0.1843], ["N", 0.1667, 0.8333, 0.1843], ["N", 0.0, 0.0, 0.1843], ["N", 0.1667, 0.3333, 0.1843], ["N", 0.3333, 0.6667, 0.1843], ["N", 0.3333, 0.1667, 0.1843], ["N", 0.5, 0.5, 0.1843], ["N", 0.6667, 0.8333, 0.1843], ["N", 0.5, 0.0, 0.1843], ["N", 0.6667, 0.3333, 0.1843], ["N", 0.8333, 0.6667, 0.1843], ["N", 0.8333, 0.1667, 0.1843], ["Ga", 0.0, 0.5, 0.227], ["Ga", 0.1667, 0.8333, 0.227], ["Ga", 0.0, 0.0, 0.227], ["Ga", 0.1667, 0.3333, 0.227], ["Ga", 0.3333, 0.6667, 0.227], ["Ga", 0.3333, 0.1667, 0.227], ["Ga", 0.5, 0.5, 0.227], ["Ga", 0.6667, 0.8333, 0.227], ["Ga", 0.5, 0.0, 0.227], ["Ga", 0.6667, 0.3333, 0.227], ["Ga", 0.8333, 0.6667, 0.227], ["Ga", 0.8333, 0.1667, 0.227], ["N", 0.1667, 0.6667, 0.241], ["N", 0.3333, 1.0, 0.241], ["N", 0.1667, 0.1667, 0.241], ["N", 0.3333, 0.5, 0.241], ["N", 0.5, 0.8333, 0.241], ["N", 0.5, 0.3333, 0.241], ["N", 0.6667, 0.6667, 0.241], ["N", 0.8333, 1.0, 0.241], ["N", 0.6667, 0.1667, 0.241], ["N", 0.8333, 0.5, 0.241], ["N", 0.0, 0.8333, 0.241], ["N", 1.0, 0.3333, 0.241], ["H", 0.3333, 1.0, 0.2633], ["H", 0.1667, 0.1667, 0.2633], ["H", 0.3333, 0.5, 0.2633], ["H", 0.5, 0.8333, 0.2633], ["H", 0.6667, 0.6667, 0.2633], ["H", 0.6667, 0.1667, 0.2633], ["H", 0.8333, 0.5, 0.2633], ["H", 0.0, 0.8333, 0.2633], ["H", 1.0, 0.3333, 0.2633], ["O", 0.8876, 0.5042, 0.7689], ["O", 0.4744, 0.8604, 0.8586], ["Hf", 0.0644, 0.8332, 0.8312], ["O", 0.3076, 0.1169, 0.9626], ["O", 0.7854, 0.23, 0.7543], ["Hf", 0.3552, 0.2051, 0.7342], ["O", 0.3209, 0.6585, 0.9582], ["Ti", 0.3227, 0.8881, 0.8675], ["O", 0.7264, 0.6518, 0.7617], ["O", 0.443, 0.6376, 0.7542], ["O", 0.9971, 0.9833, 0.8199], ["O", 0.9356, 0.1672, 0.7108], ["O", 0.9617, 0.3401, 0.8109], ["O", 0.0015, 0.8509, 0.6976], ["Hf", 0.6518, 0.4771, 0.6788], ["O", 0.9872, 0.4249, 0.8674], ["O", 0.6602, 0.3437, 0.6529], ["O", 0.4904, 0.489, 0.6533], ["O", 0.9985, 0.0169, 0.655], ["O", 0.6895, 0.6006, 0.9078], ["Ti", 0.2812, 0.4681, 0.77], ["O", 0.6532, 0.9531, 0.9089], ["Ti", 0.2967, 0.9621, 0.9393], ["O", 0.7285, 0.8749, 0.7059], ["O", 0.4649, 0.9753, 0.9599], ["O", 0.8249, 0.0761, 0.8355], ["Hf", 0.4962, 0.8331, 0.9363], ["O", 0.3176, 0.3525, 0.7498], ["Hf", 0.6058, 0.301, 0.8392], ["Hf", 0.684, 0.0419, 0.8682], ["O", 0.1181, 0.2735, 0.8559], ["Ti", 0.3268, 0.4816, 0.9337], ["O", 0.088, 0.406, 0.756], ["O", 0.9476, 0.7578, 0.8673], ["O", 0.8268, 0.6413, 0.6524], ["Hf", 0.3338, 0.4032, 0.8379], ["O", 0.699, 0.8288, 0.861], ["Ti", 0.1632, 0.0294, 0.6789], ["O", 0.1986, 0.3258, 0.8035], ["O", 0.4456, 0.6609, 0.9094], ["O", 0.3245, 0.3495, 0.9122], ["Ti", 0.0372, 0.9849, 0.7755], ["Ti", 0.9711, 0.5756, 0.8688], ["O", 0.3272, 0.5149, 0.6951], ["O", 0.6552, 0.3816, 0.9594], ["O", 0.3512, 0.8711, 0.9104], ["Ti", 0.2024, 0.5499, 0.6736], ["O", 0.4574, 0.843, 0.7021], ["Hf", 0.8432, 0.0577, 0.9331], ["Hf", 0.8119, 0.7552, 0.7211], ["O", 0.4537, 0.9806, 0.6528], ["O", 0.1539, 0.4662, 0.9166], ["Ti", 0.0114, 0.2124, 0.8172], ["O", 0.2892, 0.175, 0.6523], ["Hf", 0.7344, 0.647, 0.8666], ["Ti", 0.3218, 0.3514, 0.6771], ["O", 0.6706, 0.874, 0.9597], ["Ti", 0.7883, 0.8896, 0.8246], ["O", 0.0337, 0.1608, 0.9113], ["Ti", 0.5729, 0.6644, 0.7793], ["Ti", 0.9418, 0.2268, 0.7475], ["Hf", 0.535, 0.7294, 0.6855], ["O", 0.984, 0.6144, 0.8208], ["Ti", 0.6688, 0.5403, 0.9446], ["O", 0.3478, 0.6828, 0.6526], ["O", 0.0046, 0.6062, 0.9085], ["O", 0.0309, 0.5298, 0.6536], ["O", 0.2152, 0.337, 0.9616], ["O", 0.8465, 0.1846, 0.894], ["O", 0.1826, 0.3735, 0.6534], ["O", 0.1652, 0.8041, 0.9585], ["O", 0.2201, 0.5942, 0.7928], ["O", 0.8123, 0.6783, 0.9628], ["Hf", 0.997, 0.6778, 0.6783], ["O", 0.9129, 0.9166, 0.7479], ["O", 0.0153, 0.807, 0.787], ["O", 0.6209, 0.6223, 0.7026], ["O", 0.3027, 0.5584, 0.8568], ["O", 0.3042, 0.0172, 0.7017], ["O", 0.2622, 0.9722, 0.8422], ["O", 0.9714, 0.1304, 0.7791], ["O", 0.6549, 0.838, 0.7974], ["O", 0.0067, 0.5054, 0.9629], ["O", 0.6849, 0.447, 0.8029], ["O", 0.5387, 0.2597, 0.7521], ["O", 0.1669, 0.7291, 0.8617], ["O", 0.9993, 0.0342, 0.9585], ["Ti", 0.3442, 0.8864, 0.6823], ["Ti", 0.8341, 0.6127, 0.7902], ["O", 0.5829, 0.1436, 0.8657], ["O", 0.426, 0.2905, 0.8419], ["O", 0.7895, 0.7153, 0.8214], ["O", 0.1961, 0.1826, 0.7008], ["O", 0.4994, 0.5301, 0.9594], ["Ti", 0.6911, 0.3057, 0.7739], ["Hf", 0.8487, 0.0346, 0.6777], ["Hf", 0.1884, 0.1645, 0.934], ["O", 0.8131, 0.151, 0.6525], ["O", 0.4409, 0.5237, 0.8014], ["O", 0.1752, 0.6817, 0.6951], ["O", 0.8352, 0.1803, 0.9603], ["O", 0.4638, 0.34, 0.6986], ["O", 0.1619, 0.8554, 0.6548], ["Ti", 0.0411, 0.5102, 0.7923], ["O", 0.6319, 0.1993, 0.8059], ["O", 0.2099, 0.07, 0.7616], ["O", 0.5272, 0.5602, 0.857], ["Ti", 0.1196, 0.6079, 0.9362], ["Ti", 0.0396, 0.3142, 0.8876], ["Ti", 0.4663, 0.684, 0.8688], ["O", 0.831, 0.5766, 0.7059], ["O", 0.6649, 0.8436, 0.653], ["O", 0.222, 0.0239, 0.9122], ["O", 0.7635, 0.4781, 0.8614]]}, "structure_after_r2scan": {"lattice_angstrom": [[9.567, 5.524, 0.0], [-9.567, 5.524, 0.0], [0.0, 0.0, 45.755]], "sites_fractional": [["Ga", 0.0009, 0.5003, 0.6132], ["Ga", 0.1691, 0.8387, 0.613], ["Ga", 0.9998, 0.0027, 0.6134], ["Ga", 0.1657, 0.3356, 0.6131], ["Ga", 0.338, 0.6709, 0.611], ["Ga", 0.3315, 0.1693, 0.6125], ["Ga", 0.4997, 0.4991, 0.6127], ["Ga", 0.6675, 0.8349, 0.613], ["Ga", 0.4979, 0.0005, 0.6137], ["Ga", 0.6667, 0.3318, 0.6132], ["Ga", 0.8325, 0.664, 0.6125], ["Ga", 0.8297, 0.1655, 0.6138], ["N", 0.1692, 0.6708, 0.5994], ["N", 0.3329, 0.0037, 0.5989], ["N", 0.164, 0.1691, 0.5988], ["N", 0.3343, 0.5014, 0.5987], ["N", 0.5027, 0.837, 0.5987], ["N", 0.4993, 0.3331, 0.5989], ["N", 0.6663, 0.6665, 0.5994], ["N", 0.8338, 0.0003, 0.599], ["N", 0.6639, 0.1645, 0.5993], ["N", 0.8352, 0.4986, 0.5986], ["N", 0.9996, 0.8349, 0.5998], ["N", 0.9982, 0.3331, 0.5997], ["Ga", 0.1666, 0.6673, 0.5566], ["Ga", 0.3336, 0.0007, 0.5565], ["Ga", 0.1661, 0.167, 0.5564], ["Ga", 0.3336, 0.4998, 0.5563], ["Ga", 0.5009, 0.8345, 0.5563], ["Ga", 0.5, 0.3332, 0.5565], ["Ga", 0.6666, 0.6667, 0.5567], ["Ga", 0.8336, 0.0002, 0.5567], ["Ga", 0.6662, 0.1663, 0.5568], ["Ga", 0.8336, 0.4995, 0.5564], ["Ga", 0.9999, 0.8338, 0.5568], ["Ga", 0.9995, 0.3331, 0.5569], ["N", 0.0, 0.5, 0.5425], ["N", 0.1667, 0.8333, 0.5425], ["N", 0.0, 0.0, 0.5425], ["N", 0.1667, 0.3333, 0.5425], ["N", 0.3333, 0.6667, 0.5425], ["N", 0.3333, 0.1667, 0.5425], ["N", 0.5, 0.5, 0.5425], ["N", 0.6667, 0.8333, 0.5425], ["N", 0.5, 0.0, 0.5425], ["N", 0.6667, 0.3333, 0.5425], ["N", 0.8333, 0.6667, 0.5425], ["N", 0.8333, 0.1667, 0.5425], ["Ga", 0.0, 0.5, 0.4997], ["Ga", 0.1667, 0.8333, 0.4997], ["Ga", 0.0, 0.0, 0.4997], ["Ga", 0.1667, 0.3333, 0.4997], ["Ga", 0.3333, 0.6667, 0.4997], ["Ga", 0.3333, 0.1667, 0.4997], ["Ga", 0.5, 0.5, 0.4997], ["Ga", 0.6667, 0.8333, 0.4997], ["Ga", 0.5, 0.0, 0.4997], ["Ga", 0.6667, 0.3333, 0.4997], ["Ga", 0.8333, 0.6667, 0.4997], ["Ga", 0.8333, 0.1667, 0.4997], ["N", 0.1667, 0.6667, 0.4857], ["N", 0.3333, 1.0, 0.4857], ["N", 0.1667, 0.1667, 0.4857], ["N", 0.3333, 0.5, 0.4857], ["N", 0.5, 0.8333, 0.4857], ["N", 0.5, 0.3333, 0.4857], ["N", 0.6667, 0.6667, 0.4857], ["N", 0.8333, 1.0, 0.4857], ["N", 0.6667, 0.1667, 0.4857], ["N", 0.8333, 0.5, 0.4857], ["N", 0.0, 0.8333, 0.4857], ["N", 1.0, 0.3333, 0.4857], ["Ga", 0.1667, 0.6667, 0.4429], ["Ga", 0.3333, 1.0, 0.4429], ["Ga", 0.1667, 0.1667, 0.4429], ["Ga", 0.3333, 0.5, 0.4429], ["Ga", 0.5, 0.8333, 0.4429], ["Ga", 0.5, 0.3333, 0.4429], ["Ga", 0.6667, 0.6667, 0.4429], ["Ga", 0.8333, 1.0, 0.4429], ["Ga", 0.6667, 0.1667, 0.4429], ["Ga", 0.8333, 0.5, 0.4429], ["Ga", 0.0, 0.8333, 0.4429], ["Ga", 1.0, 0.3333, 0.4429], ["N", 0.0, 0.5, 0.4289], ["N", 0.1667, 0.8333, 0.4289], ["N", 0.0, 0.0, 0.4289], ["N", 0.1667, 0.3333, 0.4289], ["N", 0.3333, 0.6667, 0.4289], ["N", 0.3333, 0.1667, 0.4289], ["N", 0.5, 0.5, 0.4289], ["N", 0.6667, 0.8333, 0.4289], ["N", 0.5, 0.0, 0.4289], ["N", 0.6667, 0.3333, 0.4289], ["N", 0.8333, 0.6667, 0.4289], ["N", 0.8333, 0.1667, 0.4289], ["Ga", 0.0, 0.5, 0.3862], ["Ga", 0.1667, 0.8333, 0.3862], ["Ga", 0.0, 0.0, 0.3862], ["Ga", 0.1667, 0.3333, 0.3862], ["Ga", 0.3333, 0.6667, 0.3862], ["Ga", 0.3333, 0.1667, 0.3862], ["Ga", 0.5, 0.5, 0.3862], ["Ga", 0.6667, 0.8333, 0.3862], ["Ga", 0.5, 0.0, 0.3862], ["Ga", 0.6667, 0.3333, 0.3862], ["Ga", 0.8333, 0.6667, 0.3862], ["Ga", 0.8333, 0.1667, 0.3862], ["N", 0.1667, 0.6667, 0.3722], ["N", 0.3333, 1.0, 0.3722], ["N", 0.1667, 0.1667, 0.3722], ["N", 0.3333, 0.5, 0.3722], ["N", 0.5, 0.8333, 0.3722], ["N", 0.5, 0.3333, 0.3722], ["N", 0.6667, 0.6667, 0.3722], ["N", 0.8333, 1.0, 0.3722], ["N", 0.6667, 0.1667, 0.3722], ["N", 0.8333, 0.5, 0.3722], ["N", 0.0, 0.8333, 0.3722], ["N", 1.0, 0.3333, 0.3722], ["H", 0.3333, 1.0, 0.3499], ["H", 0.1667, 0.1667, 0.3499], ["H", 0.3333, 0.5, 0.3499], ["H", 0.5, 0.8333, 0.3499], ["H", 0.6667, 0.6667, 0.3499], ["H", 0.6667, 0.1667, 0.3499], ["H", 0.8333, 0.5, 0.3499], ["H", 0.0, 0.8333, 0.3499], ["H", 1.0, 0.3333, 0.3499], ["Ga", 0.9986, 0.4968, 0.0018], ["Ga", 0.1657, 0.8275, 0.9999], ["Ga", 0.0006, 0.0013, 0.999], ["Ga", 0.1708, 0.3313, 0.0007], ["Ga", 0.3311, 0.6641, 0.9999], ["Ga", 0.3337, 0.161, 0.0023], ["Ga", 0.4987, 0.5014, 0.0003], ["Ga", 0.6709, 0.8354, 0.0003], ["Ga", 0.4997, 0.9986, 0.0001], ["Ga", 0.6667, 0.3369, 0.9981], ["Ga", 0.8345, 0.6672, 0.0016], ["Ga", 0.8345, 0.1679, 0.9998], ["N", 0.1667, 0.6642, 0.0145], ["N", 0.3323, 0.9929, 0.015], ["N", 0.1674, 0.164, 0.0146], ["N", 0.3336, 0.501, 0.0144], ["N", 0.4999, 0.8311, 0.0135], ["N", 0.4983, 0.3332, 0.0137], ["N", 0.6659, 0.6674, 0.0146], ["N", 0.8355, 0.0015, 0.0143], ["N", 0.6659, 0.1687, 0.0127], ["N", 0.8334, 0.4989, 0.0146], ["N", 0.0033, 0.8355, 0.0133], ["N", 0.0034, 0.3318, 0.014], ["Ga", 0.1671, 0.6668, 0.057], ["Ga", 0.3331, 0.9985, 0.0571], ["Ga", 0.1663, 0.1661, 0.0569], ["Ga", 0.3336, 0.5004, 0.0569], ["Ga", 0.5, 0.8329, 0.0564], ["Ga", 0.5003, 0.3338, 0.0565], ["Ga", 0.6662, 0.667, 0.0569], ["Ga", 0.8339, 0.0002, 0.0566], ["Ga", 0.6665, 0.1674, 0.056], ["Ga", 0.8328, 0.4995, 0.0569], ["Ga", 0.001, 0.8344, 0.0564], ["Ga", 0.0006, 0.3328, 0.0567], ["N", 0.0, 0.5, 0.0708], ["N", 0.1667, 0.8333, 0.0708], ["N", 0.0, 0.0, 0.0708], ["N", 0.1667, 0.3333, 0.0708], ["N", 0.3333, 0.6667, 0.0708], ["N", 0.3333, 0.1667, 0.0708], ["N", 0.5, 0.5, 0.0708], ["N", 0.6667, 0.8333, 0.0708], ["N", 0.5, 0.0, 0.0708], ["N", 0.6667, 0.3333, 0.0708], ["N", 0.8333, 0.6667, 0.0708], ["N", 0.8333, 0.1667, 0.0708], ["Ga", 0.0, 0.5, 0.1135], ["Ga", 0.1667, 0.8333, 0.1135], ["Ga", 0.0, 0.0, 0.1135], ["Ga", 0.1667, 0.3333, 0.1135], ["Ga", 0.3333, 0.6667, 0.1135], ["Ga", 0.3333, 0.1667, 0.1135], ["Ga", 0.5, 0.5, 0.1135], ["Ga", 0.6667, 0.8333, 0.1135], ["Ga", 0.5, 0.0, 0.1135], ["Ga", 0.6667, 0.3333, 0.1135], ["Ga", 0.8333, 0.6667, 0.1135], ["Ga", 0.8333, 0.1667, 0.1135], ["N", 0.1667, 0.6667, 0.1275], ["N", 0.3333, 1.0, 0.1275], ["N", 0.1667, 0.1667, 0.1275], ["N", 0.3333, 0.5, 0.1275], ["N", 0.5, 0.8333, 0.1275], ["N", 0.5, 0.3333, 0.1275], ["N", 0.6667, 0.6667, 0.1275], ["N", 0.8333, 1.0, 0.1275], ["N", 0.6667, 0.1667, 0.1275], ["N", 0.8333, 0.5, 0.1275], ["N", 0.0, 0.8333, 0.1275], ["N", 1.0, 0.3333, 0.1275], ["Ga", 0.1667, 0.6667, 0.1703], ["Ga", 0.3333, 1.0, 0.1703], ["Ga", 0.1667, 0.1667, 0.1703], ["Ga", 0.3333, 0.5, 0.1703], ["Ga", 0.5, 0.8333, 0.1703], ["Ga", 0.5, 0.3333, 0.1703], ["Ga", 0.6667, 0.6667, 0.1703], ["Ga", 0.8333, 1.0, 0.1703], ["Ga", 0.6667, 0.1667, 0.1703], ["Ga", 0.8333, 0.5, 0.1703], ["Ga", 0.0, 0.8333, 0.1703], ["Ga", 1.0, 0.3333, 0.1703], ["N", 0.0, 0.5, 0.1843], ["N", 0.1667, 0.8333, 0.1843], ["N", 0.0, 0.0, 0.1843], ["N", 0.1667, 0.3333, 0.1843], ["N", 0.3333, 0.6667, 0.1843], ["N", 0.3333, 0.1667, 0.1843], ["N", 0.5, 0.5, 0.1843], ["N", 0.6667, 0.8333, 0.1843], ["N", 0.5, 0.0, 0.1843], ["N", 0.6667, 0.3333, 0.1843], ["N", 0.8333, 0.6667, 0.1843], ["N", 0.8333, 0.1667, 0.1843], ["Ga", 0.0, 0.5, 0.227], ["Ga", 0.1667, 0.8333, 0.227], ["Ga", 0.0, 0.0, 0.227], ["Ga", 0.1667, 0.3333, 0.227], ["Ga", 0.3333, 0.6667, 0.227], ["Ga", 0.3333, 0.1667, 0.227], ["Ga", 0.5, 0.5, 0.227], ["Ga", 0.6667, 0.8333, 0.227], ["Ga", 0.5, 0.0, 0.227], ["Ga", 0.6667, 0.3333, 0.227], ["Ga", 0.8333, 0.6667, 0.227], ["Ga", 0.8333, 0.1667, 0.227], ["N", 0.1667, 0.6667, 0.241], ["N", 0.3333, 1.0, 0.241], ["N", 0.1667, 0.1667, 0.241], ["N", 0.3333, 0.5, 0.241], ["N", 0.5, 0.8333, 0.241], ["N", 0.5, 0.3333, 0.241], ["N", 0.6667, 0.6667, 0.241], ["N", 0.8333, 1.0, 0.241], ["N", 0.6667, 0.1667, 0.241], ["N", 0.8333, 0.5, 0.241], ["N", 0.0, 0.8333, 0.241], ["N", 1.0, 0.3333, 0.241], ["H", 0.3333, 1.0, 0.2633], ["H", 0.1667, 0.1667, 0.2633], ["H", 0.3333, 0.5, 0.2633], ["H", 0.5, 0.8333, 0.2633], ["H", 0.6667, 0.6667, 0.2633], ["H", 0.6667, 0.1667, 0.2633], ["H", 0.8333, 0.5, 0.2633], ["H", 0.0, 0.8333, 0.2633], ["H", 1.0, 0.3333, 0.2633], ["O", 0.9622, 0.5488, 0.7645], ["O", 0.4946, 0.8538, 0.8589], ["Hf", 0.0932, 0.8272, 0.8316], ["O", 0.3146, 0.1115, 0.9631], ["O", 0.813, 0.2311, 0.757], ["Hf", 0.3613, 0.1897, 0.7327], ["O", 0.3258, 0.6542, 0.9581], ["Ti", 0.3416, 0.8773, 0.8678], ["O", 0.7525, 0.6398, 0.7619], ["O", 0.483, 0.6291, 0.7569], ["O", 0.0133, 0.9678, 0.8209], ["O", 0.9458, 0.159, 0.7118], ["O", 0.9835, 0.3357, 0.8105], ["O", 0.0085, 0.8467, 0.6972], ["Hf", 0.6589, 0.4708, 0.6787], ["O", 0.9981, 0.4098, 0.8668], ["O", 0.6647, 0.3382, 0.6524], ["O", 0.4988, 0.4882, 0.6536], ["O", 0.0026, 0.0126, 0.6549], ["O", 0.7065, 0.5841, 0.9071], ["Ti", 0.3198, 0.4657, 0.7719], ["O", 0.6631, 0.9428, 0.9092], ["Ti", 0.3052, 0.9581, 0.9393], ["O", 0.7376, 0.8665, 0.7064], ["O", 0.4727, 0.9711, 0.9597], ["O", 0.8471, 0.0695, 0.8363], ["Hf", 0.5051, 0.8276, 0.9366], ["O", 0.3392, 0.3438, 0.7502], ["Hf", 0.6237, 0.2861, 0.8374], ["Hf", 0.7047, 0.033, 0.8685], ["O", 0.1365, 0.268, 0.8571], ["Ti", 0.3357, 0.4764, 0.9339], ["O", 0.1132, 0.3962, 0.7564], ["O", 0.9616, 0.7493, 0.8649], ["O", 0.8331, 0.6378, 0.6522], ["Hf", 0.3519, 0.393, 0.8397], ["O", 0.7189, 0.8198, 0.8614], ["Ti", 0.1659, 0.0189, 0.6784], ["O", 0.2212, 0.3179, 0.805], ["O", 0.4553, 0.6533, 0.9103], ["O", 0.3313, 0.3432, 0.912], ["Ti", 0.0525, 0.9771, 0.7762], ["Ti", 0.9859, 0.5616, 0.8658], ["O", 0.3336, 0.5098, 0.6955], ["O", 0.6593, 0.3737, 0.9594], ["O", 0.3606, 0.8649, 0.9104], ["Ti", 0.2121, 0.5445, 0.6736], ["O", 0.4684, 0.8376, 0.7021], ["Hf", 0.8514, 0.0513, 0.9336], ["Hf", 0.8215, 0.7465, 0.7216], ["O", 0.4557, 0.9709, 0.6526], ["O", 0.1631, 0.4601, 0.9168], ["Ti", 0.0318, 0.2102, 0.8185], ["O", 0.2939, 0.1717, 0.6521], ["Hf", 0.75, 0.6345, 0.866], ["Ti", 0.3267, 0.3414, 0.6772], ["O", 0.677, 0.8691, 0.9603], ["Ti", 0.8102, 0.8796, 0.8252], ["O", 0.0424, 0.1491, 0.911], ["Ti", 0.6119, 0.6577, 0.7834], ["Ti", 0.9634, 0.2181, 0.7488], ["Hf", 0.5449, 0.7212, 0.6859], ["O", 0.0023, 0.6044, 0.8206], ["Ti", 0.675, 0.5324, 0.9444], ["O", 0.3571, 0.6753, 0.6524], ["O", 0.025, 0.6037, 0.9059], ["O", 0.0375, 0.526, 0.6533], ["O", 0.2223, 0.3319, 0.9618], ["O", 0.8587, 0.1767, 0.8951], ["O", 0.1895, 0.3703, 0.6533], ["O", 0.1724, 0.8009, 0.9583], ["O", 0.2521, 0.5908, 0.7917], ["O", 0.817, 0.6723, 0.9624], ["Hf", 0.0043, 0.6723, 0.6776], ["O", 0.9291, 0.9078, 0.7484], ["O", 0.0357, 0.8016, 0.7882], ["O", 0.6298, 0.6143, 0.7031], ["O", 0.3203, 0.5534, 0.8563], ["O", 0.3086, 0.0094, 0.7012], ["O", 0.2881, 0.971, 0.844], ["O", 0.9922, 0.1224, 0.7804], ["O", 0.6838, 0.839, 0.7968], ["O", 0.0081, 0.5028, 0.9618], ["O", 0.7266, 0.4158, 0.7987], ["O", 0.5437, 0.2296, 0.7482], ["O", 0.1849, 0.7216, 0.8594], ["O", 0.006, 0.0295, 0.9589], ["Ti", 0.3527, 0.8786, 0.683], ["Ti", 0.875, 0.606, 0.7884], ["O", 0.6122, 0.1415, 0.8649], ["O", 0.4513, 0.2859, 0.842], ["O", 0.7805, 0.69, 0.8194], ["O", 0.2025, 0.1754, 0.7006], ["O", 0.5059, 0.5256, 0.9592], ["Ti", 0.6773, 0.259, 0.774], ["Hf", 0.854, 0.0281, 0.6782], ["Hf", 0.1968, 0.1593, 0.9346], ["O", 0.8187, 0.1444, 0.653], ["O", 0.4658, 0.5111, 0.8034], ["O", 0.1862, 0.6819, 0.694], ["O", 0.8427, 0.1757, 0.9601], ["O", 0.4697, 0.3322, 0.6978], ["O", 0.1637, 0.8531, 0.6541], ["Ti", 0.0741, 0.4997, 0.7878], ["O", 0.6007, 0.1521, 0.8047], ["O", 0.224, 0.06, 0.7619], ["O", 0.5408, 0.5502, 0.8593], ["Ti", 0.1273, 0.6041, 0.9358], ["Ti", 0.054, 0.3056, 0.8888], ["Ti", 0.482, 0.6753, 0.8697], ["O", 0.8408, 0.5705, 0.7051], ["O", 0.6721, 0.8383, 0.6532], ["O", 0.2323, 0.0214, 0.9125], ["O", 0.7799, 0.4684, 0.859]]}, "definitions": "The barrier for holes is the channel's valence edge less the insulator's, and that for electrons is the insulator's conduction edge less the channel's. By our own rule, the glass's valence edge passes over one filled level for every 20 anions, which in oxides usually puts it 0.2 to 0.7 eV under the highest, and with nitrogen can put it further. Its conduction edge passes over up to as many empty levels that are spread over fewer than ten atoms.", "run_times": ["r²SCAN and HSE06 on the channel's crystal (4 atoms): 11 s on 16 vCPUs (Intel Xeon).", "melt, quench and vibrations of the glass with PET-MAD, 6 runs (105 atoms): 894 to 1,101 s each on 4 vCPUs (Intel Xeon).", "r²SCAN relaxation of the glass in the DFT code, 6 runs (105 atoms): 194 to 494 s each on 16 vCPUs (AMD EPYC).", "levels of the glass in the DFT code, once with HSE06 and twice with dielectric-dependent PBE0, 6 runs (105 atoms): 345 to 821 s each on 16 vCPUs (AMD EPYC, Intel Xeon).", "melt and quench of the insulator on the channel with PET-MAD, 10 runs (282 atoms): 1,257 to 3,407 s each on 16 vCPUs (AMD EPYC).", "r²SCAN relaxation of the stack in the DFT code, 10 runs (372 atoms): 469 to 1,020 s each on 16 vCPUs (AMD EPYC, Intel Xeon)."]}